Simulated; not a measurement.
{"material": "amorphous SiO₂/largely crystalline HfO₂ with an oxide layer of 50% La and 50% W, at 10.9×10¹⁴ cations/cm²", "family": "thinner and thicker dipole layers between amorphous silica and largely crystalline hafnia", "design": {"dopant": "W", "codopant": "La", "share": 50, "cations": 12}, "added_cations_1e14_per_cm2": {"La": 5.44, "W": 5.44}, "method": "Learned potentials made this structure. NEP89 quenched the two films, and PET-MAD relaxed them, and then, with every mass set to 25 u, melted the middle of the stack at 5000 K, held it at 3200 K for 4.5 ps, cooled it to 1400 K in 9 ps and then to 100 K, and relaxed it. r²SCAN at 500 eV (PAW, Γ point, dipole correction) then relaxed it for up to 12 steps, towards 0.12 eV/Å. Atoms tagged 0 stayed where the potentials put them, and those tagged 2 moved as one body. The undoped stacks' and crystalline oxides' values were calculated beforehand in the DFT code, with the same PAW files. A threshold shift is the vacuum step of a blank, which is the same stack with a layer of HfO₂, less this stack's. The blank's layer has as many cations as this one. What HSE06 adds to the blank is taken from a blank with eight. No cell was tested for whether bonds still join the silica to the hafnia.", "check_against_measurements": "At this dose the method failed its check. With La, Al and Y, mean shifts from the blank were 0.37 V off, where predicting no shift gives 0.29, though the three came out in the measured order. From the stack with no layer, which wasn't the check's zero, they were 0.20 V off. The measured values were interpolated or scaled from other doses, and the other elements and quantities are unchecked at this one. Measured with La alone, in other stacks: −55 mV for each 10¹⁴/cm² (Suarez-Segovia et al., IEEE Electron Device Letters), and −0.35 V from a cap of unknown dose (Sato et al., VLSI Symposium 2008). No measured shift was compared for W.", "limits": "There is no silicon channel, gate metal or fixed charge, and the layer was put at the interface by hand. The potentials have no explicit long-range electrostatics. PET-MAD's energies favour large dipoles more than r²SCAN's do, so it probably exaggerates differences between layers. The slab's free faces can set its gap. The melt's height is fixed by an assumed volume for each oxide, which the added thickness mostly repeats.", "note": "This is one small glass. Its step scatters from glass to glass by 0.6 to 1.2 V, depending on the layer, so only the mean of many is a prediction. A state's shares are as the DFT code divides it among the atoms, and another division would give other shares.", "zero_of_the_shifts": "The blank only adds HfO₂ to HfO₂, which should shift nothing, yet its vacuum step lies 0.41 ± 0.05 V from that of the stack with no layer, for an unknown cause. So the zero of these shifts is unsure by about that much, and those from the blank were mostly more negative than the measured ones.", "threshold_shift_of_all_cells_V": {"mean": -0.725, "standard_error": 0.071, "cells": 125, "mean_from_the_stack_with_no_layer": -0.318}, "r2SCAN": {"vacuum_step_hafnia_less_silica_eV": 0.321, "slab_gap_eV": 2.45, "highest_filled_state_shares": {"O": 0.95, "Si": 0.0, "Hf": 0.04, "W": 0.0, "La": 0.0}, "lowest_empty_state_shares": {"O": 0.42, "Si": 0.02, "Hf": 0.0, "W": 0.54, "La": 0.02}, "threshold_shift_V": -1.678, "largest_force_left_eV_per_angstrom": 0.454, "dopants": {"La": {"effective_coordination_number": 5.55, "oxygen_bond_angstrom": 2.414, "share_of_its_oxygens_on_Si": 0.07, "share_of_its_oxygens_on_Hf": 0.4}, "W": {"effective_coordination_number": 4.32, "oxygen_bond_angstrom": 1.819, "share_of_its_oxygens_on_Si": 0.07, "share_of_its_oxygens_on_Hf": 0.3}}, "Si_O_Si_bridges": 46, "oxygens_on_one_Si": 4, "O_O_bonds": 0}, "structure_from_the_learned_potentials": {"cell_angstrom": [10.5, 10.5, 32.0], "elements": "O Si O Si O O O Si Si Si Si O O O O O O O Si O O O O O O O O Si Si O O O Si Si Si Si O O O O O Si O Si Si O O Si O O O Si Si Si O O Si O O O O O O O O O O Si Si O O Si O O O O Hf O Hf O Hf O O O O O O O Hf O O O O Hf O Hf Hf Hf Hf Hf O O O O O O O O Hf Hf O O O O O O O O Hf Hf O O Hf O Hf O O Hf O Hf O Hf O O Hf O Hf O Hf Hf O Hf O O O W O W O La O O O O O O O O O O O La W O La O O W O O O O W O O O W La O O La O La", "tags": "111000110111011110001100110111010010110011110001111000000001000001000001122112111111121221121221221122221211112111222112122222222112112122121122111111111111111111111111111111111111111", "positions_angstrom": [[8.154, 5.179, 12.076], [1.84, 3.07, 11.164], [6.359, 2.682, 9.506], [8.991, 2.382, 6.408], [5.299, 9.043, 7.307], [9.316, 6.219, 5.322], [3.357, 9.196, 13.016], [7.796, 0.656, 11.591], [4.609, 7.704, 7.89], [2.059, 5.63, 12.397], [5.593, 2.442, 10.9], [1.9, 1.482, 10.744], [9.418, 9.768, 7.669], [8.57, 1.052, 12.978], [7.073, 5.349, 9.756], [1.954, 6.165, 13.898], [4.215, 5.223, 9.655], [3.86, 3.095, 8.195], [1.38, 1.75, 6.767], [6.755, 5.609, 5.314], [2.651, 4.092, 12.189], [4.543, 7.738, 9.523], [10.026, 8.776, 5.321], [5.055, 3.831, 6.055], [5.916, 3.786, 11.742], [8.438, 1.299, 10.232], [8.08, 2.36, 7.762], [4.318, 6.549, 10.604], [9.526, 5.874, 11.508], [9.371, 7.392, 12.07], [10.437, 7.407, 7.519], [6.768, 6.59, 19.089], [5.292, 5.45, 5.988], [2.692, 6.386, 6.339], [2.956, 1.334, 9.451], [8.342, 5.941, 8.947], [5.596, 6.342, 11.6], [9.626, 5.691, 9.9], [0.071, 2.704, 6.68], [8.96, 0.892, 5.703], [1.941, 3.926, 9.751], [9.577, 0.007, 13.77], [0.472, 5.438, 12.016], [9.523, 8.876, 11.452], [9.948, 10.167, 6.171], [8.339, 5.241, 7.507], [8.464, 3.611, 5.489], [7.435, 1.618, 8.984], [8.037, 9.552, 11.425], [10.375, 9.692, 12.584], [6.257, 1.154, 11.676], [4.161, 2.634, 6.673], [5.199, 0.071, 7.822], [8.218, 5.172, 5.888], [0.951, 0.298, 6.168], [2.693, 2.35, 6.001], [10.4, 7.28, 5.889], [2.547, 5.174, 7.432], [3.906, 0.121, 8.8], [10.21, 8.786, 9.983], [8.208, 7.57, 8.788], [5.4, 6.366, 7.355], [3.919, 6.022, 5.304], [6.625, 0.3, 8.529], [1.715, 1.569, 8.33], [4.075, 2.136, 10.494], [4.995, 1.237, 6.696], [9.597, 8.398, 8.519], [3.162, 4.442, 8.76], [3.12, 7.67, 7.233], [1.366, 6.71, 5.487], [6.689, 5.153, 11.318], [5.214, 4.828, 20.842], [1.83, 9.708, 26.691], [1.832, 6.21, 26.696], [0.104, 6.176, 23.017], [4.106, 4.363, 22.579], [1.829, 2.707, 26.692], [6.646, 9.705, 21.236], [3.632, 9.221, 18.498], [4.045, 0.935, 22.547], [2.523, 0.946, 21.081], [0.598, 1.858, 18.367], [5.391, 6.259, 22.984], [4.189, 6.556, 18.595], [4.236, 4.46, 24.682], [6.379, 9.483, 19.086], [9.485, 4.466, 24.681], [2.981, 7.958, 26.267], [5.395, 9.593, 22.954], [0.125, 9.771, 22.962], [9.489, 7.958, 24.682], [0.585, 9.961, 19.385], [2.978, 0.958, 26.264], [6.756, 0.96, 24.878], [1.291, 6.342, 21.28], [0.395, 9.708, 25.162], [5.646, 6.21, 25.166], [3.942, 7.95, 22.539], [9.166, 7.973, 22.604], [9.482, 0.964, 24.679], [1.51, 4.46, 24.877], [9.522, 9.712, 26.63], [9.52, 2.712, 26.632], [8.092, 6.211, 22.885], [9.523, 6.21, 26.638], [8.602, 5.017, 17.662], [9.002, 0.046, 17.849], [1.37, 9.677, 21.321], [9.231, 4.471, 22.52], [6.76, 4.461, 24.876], [2.931, 3.828, 20.872], [0.096, 2.706, 23.106], [1.745, 3.331, 14.768], [4.232, 0.959, 24.682], [7.083, 6.209, 26.695], [4.273, 9.711, 26.64], [2.886, 9.692, 22.828], [3.67, 4.775, 19.273], [8.227, 0.96, 26.264], [0.021, 7.922, 21.122], [4.273, 6.207, 26.635], [8.232, 7.959, 26.266], [1.515, 7.959, 24.876], [2.978, 4.457, 26.266], [7.079, 2.712, 26.693], [6.763, 7.958, 24.878], [5.642, 2.711, 25.166], [7.081, 9.708, 26.692], [9.166, 0.984, 22.609], [2.835, 2.664, 23.04], [5.643, 9.708, 25.167], [7.972, 4.738, 20.887], [5.199, 7.99, 20.81], [0.393, 2.71, 25.163], [4.543, 3.233, 15.555], [8.23, 4.46, 26.265], [1.507, 0.959, 24.875], [1.462, 2.64, 21.602], [0.395, 6.211, 25.166], [5.36, 2.759, 22.941], [6.731, 6.25, 21.32], [4.238, 7.965, 24.685], [4.269, 2.709, 26.634], [5.797, 7.963, 17.132], [9.628, 1.006, 19.218], [6.073, 5.352, 16.496], [4.802, 2.427, 17.1], [6.29, 1.48, 16.921], [7.134, 9.76, 16.516], [0.096, 1.066, 14.538], [5.227, 3.4, 18.611], [1.782, 5.696, 19.429], [2.862, 6.087, 22.555], [10.498, 1.214, 21.051], [0.249, 4.362, 21.079], [8.308, 7.428, 16.431], [4.732, 9.956, 15.39], [5.395, 0.837, 21.03], [4.318, 7.208, 14.849], [8.184, 0.547, 20.569], [1.748, 10.355, 17.528], [3.57, 8.809, 14.678], [0.457, 2.88, 12.125], [10.485, 7.176, 15.135], [8.949, 9.529, 14.84], [8.821, 2.605, 19.112], [7.315, 6.196, 17.386], [3.524, 1.259, 17.42], [2.921, 6.623, 11.432], [8.05, 9.803, 22.808], [0.911, 5.865, 16.497], [0.307, 2.834, 13.962], [2.879, 3.959, 17.643], [2.522, 8.034, 21.004], [7.773, 7.983, 21.107], [5.032, 8.203, 18.786], [6.743, 2.764, 20.536], [1.892, 8.819, 15.554], [9.602, 3.93, 14.519], [3.253, 5.27, 15.731], [8.139, 2.676, 22.488], [0.332, 4.328, 18.245]]}, "structure_after_r2SCAN": {"cell_angstrom": [10.5, 10.5, 32.0], "elements": "O Si O Si O O O Si Si Si Si O O O O O O O Si O O O O O O O O Si Si O O O Si Si Si Si O O O O O Si O Si Si O O Si O O O Si Si Si O O Si O O O O O O O O O O Si Si O O Si O O O O Hf O Hf O Hf O O O O O O O Hf O O O O Hf O Hf Hf Hf Hf Hf O O O O O O O O Hf Hf O O O O O O O O Hf Hf O O Hf O Hf O O Hf O Hf O Hf O O Hf O Hf O Hf Hf O Hf O O O W O W O La O O O O O O O O O O O La W O La O O W O O O O W O O O W La O O La O La", "tags": "111000110111011110001100110111010010110011110001111000000001000001000001122112111111121221121221221122221211112111222112122222222112112122121122111111111111111111111111111111111111111", "positions_angstrom": [[8.204, 5.137, 12.061], [1.814, 3.046, 11.106], [6.291, 2.694, 9.447], [8.991, 2.382, 6.408], [5.299, 9.043, 7.307], [9.316, 6.219, 5.322], [3.9, 8.629, 13.318], [7.694, 0.627, 11.558], [4.609, 7.704, 7.89], [2.137, 5.57, 12.431], [5.553, 2.457, 10.861], [1.88, 1.446, 10.726], [9.418, 9.768, 7.669], [8.378, 0.995, 12.975], [7.082, 5.338, 9.751], [2.251, 5.828, 13.992], [4.206, 5.22, 9.66], [3.86, 3.095, 8.195], [1.38, 1.75, 6.767], [6.755, 5.609, 5.314], [2.678, 4.036, 12.094], [4.541, 7.725, 9.52], [10.026, 8.776, 5.321], [5.055, 3.831, 6.055], [5.932, 3.776, 11.721], [8.38, 1.359, 10.253], [8.08, 2.36, 7.762], [4.336, 6.541, 10.624], [9.562, 5.895, 11.512], [9.282, 7.415, 11.955], [10.437, 7.407, 7.519], [7.557, 5.839, 19.323], [5.292, 5.45, 5.988], [2.692, 6.386, 6.339], [2.945, 1.322, 9.452], [8.342, 5.941, 8.947], [5.632, 6.329, 11.588], [9.641, 5.675, 9.893], [0.071, 2.704, 6.68], [8.96, 0.892, 5.703], [1.904, 3.913, 9.699], [9.43, -0.008, 13.749], [0.524, 5.551, 12.084], [9.463, 8.906, 11.404], [9.948, 10.167, 6.171], [8.339, 5.241, 7.507], [8.464, 3.611, 5.489], [7.406, 1.64, 8.986], [7.964, 9.547, 11.288], [10.262, 9.782, 12.512], [6.151, 1.118, 11.576], [4.161, 2.634, 6.673], [5.199, 0.071, 7.822], [8.218, 5.172, 5.888], [0.951, 0.298, 6.168], [2.693, 2.35, 6.001], [10.4, 7.28, 5.889], [2.547, 5.174, 7.432], [3.906, 0.121, 8.8], [10.222, 8.807, 9.957], [8.208, 7.57, 8.788], [5.4, 6.366, 7.355], [3.919, 6.022, 5.304], [6.625, 0.3, 8.529], [1.715, 1.569, 8.33], [4.024, 2.181, 10.466], [4.995, 1.237, 6.696], [9.597, 8.398, 8.519], [3.162, 4.442, 8.76], [3.12, 7.67, 7.233], [1.366, 6.71, 5.487], [6.731, 5.142, 11.326], [6.024, 4.037, 21.08], [2.635, 8.895, 26.939], [2.636, 5.397, 26.944], [0.918, 5.357, 23.249], [4.913, 3.547, 22.821], [2.633, 1.894, 26.94], [7.453, 8.902, 21.513], [4.434, 8.54, 18.851], [4.846, 0.124, 22.798], [3.334, 0.119, 21.316], [1.452, 1.124, 18.772], [6.198, 5.451, 23.233], [4.945, 5.845, 19.047], [5.04, 3.647, 24.93], [7.176, 8.721, 19.368], [10.289, 3.653, 24.929], [3.786, 7.146, 26.515], [6.193, 8.786, 23.218], [0.927, 8.946, 23.215], [10.293, 7.145, 24.93], [1.321, 9.162, 19.643], [3.782, 0.145, 26.512], [7.561, 0.148, 25.126], [2.116, 5.527, 21.528], [1.2, 8.895, 25.41], [6.45, 5.397, 25.414], [4.744, 7.143, 22.805], [9.982, 7.161, 22.852], [10.286, 0.152, 24.927], [2.315, 3.647, 25.125], [10.326, 8.899, 26.878], [10.324, 1.9, 26.88], [8.902, 5.397, 23.14], [10.328, 5.397, 26.886], [9.503, 4.57, 17.747], [9.829, -0.658, 18.033], [2.166, 8.863, 21.588], [10.037, 3.659, 22.762], [7.565, 3.648, 25.124], [3.745, 3.01, 21.072], [0.916, 1.907, 23.343], [2.118, 2.821, 14.566], [5.036, 0.146, 24.93], [7.887, 5.396, 26.943], [5.077, 8.898, 26.888], [3.678, 8.885, 23.082], [4.514, 3.981, 19.5], [9.032, 0.147, 26.512], [0.83, 7.097, 21.359], [5.077, 5.394, 26.883], [9.036, 7.146, 26.514], [2.32, 7.146, 25.124], [3.782, 3.644, 26.514], [7.884, 1.899, 26.941], [7.567, 7.145, 25.126], [6.446, 1.898, 25.414], [7.886, 8.896, 26.94], [9.981, 0.193, 22.88], [3.635, 1.859, 23.263], [6.448, 8.896, 25.415], [8.786, 3.951, 21.12], [6.022, 7.223, 21.101], [1.197, 1.897, 25.411], [5.238, 2.592, 15.576], [9.034, 3.647, 26.513], [2.311, 0.146, 25.123], [2.274, 1.822, 21.819], [1.199, 5.398, 25.414], [6.166, 1.961, 23.178], [7.543, 5.451, 21.581], [5.042, 7.152, 24.933], [5.074, 1.896, 26.882], [6.473, 7.201, 17.408], [10.4, 0.212, 19.481], [6.874, 4.605, 16.74], [5.485, 1.878, 17.202], [6.99, 0.938, 16.994], [7.722, 9.191, 16.8], [-0.066, 1.097, 14.486], [6.04, 2.643, 18.831], [2.576, 4.869, 19.653], [3.675, 5.263, 22.797], [11.301, 0.399, 21.321], [1.047, 3.546, 21.297], [8.914, 6.925, 16.608], [5.388, 9.136, 15.669], [6.218, 0.037, 21.309], [4.866, 6.428, 14.924], [9.0, -0.257, 20.773], [2.599, 9.642, 17.885], [4.176, 8.078, 14.927], [0.454, 2.897, 12.094], [11.067, 6.309, 15.693], [8.888, 9.488, 14.813], [9.604, 1.834, 19.319], [8.037, 5.586, 17.585], [4.301, 0.601, 17.446], [2.947, 6.602, 11.458], [8.86, 9.013, 23.048], [1.732, 4.9, 16.73], [0.509, 2.752, 13.937], [3.867, 3.258, 17.73], [3.328, 7.222, 21.27], [8.585, 7.179, 21.369], [5.805, 7.463, 19.097], [7.52, 1.978, 20.763], [2.588, 8.113, 15.934], [10.146, 4.09, 14.649], [3.826, 4.46, 15.685], [8.95, 1.87, 22.708], [1.018, 3.526, 18.64]]}, "run_times": ["melt and quench of 2 cells with the learned potential PET-MAD, 64 runs (183 atoms): 2,870 to 6,989 s each on 4 vCPUs (AMD EPYC, Intel Xeon).", "r²SCAN relaxation, 127 runs (183 atoms): 169 to 1,057 s each on 16 vCPUs (AMD EPYC, Intel Xeon).", "HSE06 single point, 3 runs (183 atoms): 567 to 1,254 s each on 16 vCPUs (AMD EPYC, Intel Xeon)."]}